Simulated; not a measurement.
{"formula": "PtCr2O8", "space_group": "C2/m", "property": "effective masses", "method": {"name": "r²SCAN+rVV10 without spin–orbit coupling or phonons, as the bare bands' conductivity masses, averaged over each edge's carriers at 300 K", "program": "The DFT code and BoltzTraP2 26.3.1", "known_error": "We have no test on the edges of a gap that may lie between d levels, whose masses depend strongly on the functional."}, "notes": ["The layers lie in the ab plane.", "A carrier's mass is the harmonic mean over directions.", "The distance to the next band is the least at one k-point, among the states within 0.1 eV of the edge.", "Spin–orbit coupling on its heavy atoms can change the masses markedly.", "Values are capped at 50 mₑ. A heavier mass is only rough, and the interpolation's noise can make it far too light.", "Coordinates of k are in the reciprocal axes of the conventional cell."], "caution": "Some of these results are doubtful; see the notes after them.", "values": {"electron_mass_mₑ": 1.2, "electron_masses_by_direction_mₑ": {"along b": 0.82, "at 2° from the normal to the bc plane": 1.0, "at 2° from c": 4.3}, "electron_mass_within_layers_mₑ": 0.91, "electron_density_of_states_mass_mₑ": 2.3, "effective_density_of_conduction_states_at_300_K_per_cm3": 8.5e+19, "conduction_bottom_at": "near k = (0.43, 0, 0.17)", "distance_to_the_next_conduction_band_eV": 0.57, "hole_mass_mₑ": 2.2, "hole_masses_by_direction_mₑ": {"along b": 0.98, "normal to the ab plane": 3.1, "along a": "over 50"}, "hole_mass_within_layers_mₑ": 1.9, "hole_density_of_states_mass_mₑ": 6.2, "effective_density_of_valence_states_at_300_K_per_cm3": 3.9e+20, "valence_top_at": "zone-boundary point k = (0.5, 0.5, 0.5)", "distance_to_the_next_valence_band_eV": 0.62}, "structure": {"cell": {"a": 8.384, "b": 5.516, "c": 5.968, "beta": 88.48}, "sites": [["Pt", "2a", 0, 0, 0], ["Cr", "4i", 0.3583, 0, 0.2491], ["O", "4i", 0.2307, 0, 0.04], ["O", "4i", 0.2732, 0, 0.4844], ["O", "8j", 0.0238, 0.251, 0.7658]], "relaxed_in": "r²SCAN+rVV10", "starting_structure": "a calculated one, made by putting other elements into a structure from the Materials Project or the Crystallography Open Database and relaxing it with the learned potential PET-OMat"}, "ground_state": {"method": "r²SCAN+rVV10", "program": "dft", "energy_above_hull_meV_per_atom": 27, "magnetic_order": "none"}, "notes_on_the_results": {"notes": ["Holes, whose edge lies at the zone-boundary point k = (0.5, 0.5, 0.5): 0.98 mₑ along b, 3.15 normal to the ab plane and 130 along a, with a harmonic mean of 2.22. Within the layers the mass runs from 0.98 mₑ along b to 130 along a, with a harmonic mean of 1.94, or 1.92 with the heavier counted as 50. Their density-of-states mass, with all bands and valleys, is 6.18 mₑ. At the edge's own wavevector, the next band lies 0.81 eV lower. Among the states within 0.1 eV of the edge, that vertical distance falls to about 0.62 eV.", "The gap of these bands, 0.99 eV, is well under HSE06's with spin–orbit coupling, 2.13, but HSE06 can overstate the gaps of such compounds, so either may be the nearer.", "The remaining notes are on the crystal's structure and ground state.", "In our tests on compounds of Rh, Ir, Pd, Pt or Au with oxygen or a halogen, so narrow a gap in r²SCAN+rVV10 was typically 45 to 65% narrower than HSE06's, which may itself be too wide."]}, "run_times": {"this_property": ["r²SCAN+rVV10 single point with band energies, 5 runs (11 atoms, 64 k-points): from 7 s (bands at 114 k-points) to 9 s (bands at 320 k-points) on 16 vCPUs (AMD EPYC), summing to 43 s.", "BoltzTraP2, band interpolation and Boltzmann transport (11 atoms, 3 bands, 623 irreducible k-points): 6 s on 4 vCPUs (AMD EPYC).", "Together these used 12 vCPU-minutes."]}}